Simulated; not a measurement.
{"formula": "FeNi4", "space_group": "I4/m", "property": "magnetic moments under pressure", "method": {"name": "r²SCAN, from cells of slightly less and more volume with the shape and atoms relaxed, at 0 K", "program": "dft", "known_error": "In our tests of r²SCAN on three strongly magnetic metals, the net moment's fall with pressure was within 12% of the measured one in two of them, but three times too small in YFe₂, and in 29 crystals whose d ln m/d ln V was 1 or more, another meta-GGA found no magnetic order in half, and typically differed by a factor of two in the rest."}, "notes": ["The remaining notes are on the crystal's structure and ground state.", "r²SCAN puts the magnetic metals Cr, Fe and Co too low in energy beside many of their compounds, so one that has been made can seem unstable, most of all where that element is among its competing phases.", "r²SCAN can give a metal moments that are too large, or that the real one lacks, and can choose the wrong order."], "structure": {"cell": {"a": 5.539, "c": 3.514}, "sites": [["Fe", "2a", 0, 0, 0], ["Ni", "8h", 0.1985, 0.3991, 0]], "relaxed_in": "r²SCAN", "starting_structure": "a calculated one from the Alexandria database"}, "values": {"log_moment_slope_with_log_volume": 0.62, "hydrostatic_bulk_modulus_GPa": 209}, "ground_state": {"method": "r²SCAN", "program": "dft", "energy_above_hull_meV_per_atom": 44, "magnetic_order": "ferromagnetic"}, "notes_on_the_results": {"notes": ["With 2% less and more volume (steps of 0.02 in ln V), and the shape and atoms relaxed, in the same magnetic order, the pressure changes by +4.37 and −3.97 GPa, which is a bulk modulus of 209 GPa. Each 1% of volume changes a by 0.33% and c by 0.35%.", "The integral of the spin density's size, which is 1.37 μB per atom, changes by −1.25% when squeezed and by +1.23% when stretched, so d ln m/d ln V is 0.62. The net moment changes by −0.063 and +0.063 μB per formula unit."]}, "run_times": {"this_property": ["r²SCAN relaxation in a fixed cell, 7 runs (5 atoms, 2,048 k-points, spin-polarised): from 12 s (1 step) to 23 s (3 steps) on 16 vCPUs (AMD EPYC), summing to 2.1 min."]}}